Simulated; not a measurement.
{"formula": "ScHf2Co2", "space_group": "P4/mbm", "property": "plasma frequency and Fermi velocity", "method": {"name": "r²SCAN", "program": "The DFT code and BoltzTraP2 26.3.1", "known_error": "In our tests on 28 metals, its plasma frequencies missed the measured ones by 13% in the median and were mostly too high, most of all in the magnets Fe and FeSn, at 1.7 and 2.6 times the measured."}, "notes": ["BoltzTraP2 interpolated the bands from 1372 irreducible k-points. The sums over the Fermi surface are at 300 K, without spin–orbit coupling. The plasma frequency is Drude's, unscreened. All electrons are taken to have one mean free path λ, which isn't calculated. Correlations that make electrons heavier are left out.", "These are the figures of the magnetic order that is given, and can change much with that order.", "The remaining notes are on the crystal's structure and ground state.", "r²SCAN puts the magnetic metals Cr, Fe and Co too low in energy beside many of their compounds, so one that has been made can seem unstable, most of all where that element is among its competing phases.", "r²SCAN can give a metal moments that are too large, or that the real one lacks, and can choose the wrong order."], "structure": {"cell": {"a": 7.336, "c": 3.205}, "sites": [["Sc", "2a", 0, 0, 0], ["Hf", "4h", 0.158, 0.658, 0.5], ["Co", "4g", 0.3656, 0.8656, 0]], "relaxed_in": "r²SCAN", "starting_structure": "a calculated one from the Alexandria database"}, "values": {"plasma_frequency_eV": 2.55, "rms_fermi_velocity_1e5_m_per_s": 2.14, "resistivity_times_mean_free_path_1e-16_ohm_m2": 17.7, "lowest_plasma_frequency_eV": 2.2, "highest_plasma_frequency_eV": 3.13, "resistivity_times_mean_free_path_along_best_axis_1e-16_ohm_m2": 11.7, "resistivity_times_mean_free_path_along_worst_axis_1e-16_ohm_m2": 23.7}, "ground_state": {"method": "r²SCAN", "program": "dft", "energy_above_hull_meV_per_atom": 161, "magnetic_order": "antiferromagnetic"}, "notes_on_the_results": {"notes": ["The plasma frequency is 2.20 eV in the ab plane and 3.13 along c, with a root mean square of 2.55. On their own k-mesh, these sums have 0.93 states per eV and atom at the Fermi level.", "The resistivity times λ is 23.7 × 10⁻¹⁶ Ω m² in the ab plane and 11.7 along c, with a harmonic mean of 17.7."]}, "run_times": {"this_property": ["r²SCAN single point with band energies, 9 runs (10 atoms, 500 k-points, spin-polarised): from 20 s (bands at 90 k-points) to 96 s (bands at 458 k-points) on 16 vCPUs, summing to 8.9 min.", "BoltzTraP2, band interpolation and Boltzmann transport, 4 runs (10 atoms, 14 bands): from 5 s (90 irreducible k-points) to 12 s (1,372 irreducible k-points) on 4 vCPUs (AMD EPYC), summing to 27 s.", "Together these used 2.4 vCPU-hours."]}}